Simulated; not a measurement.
{"formula": "BaRhAgSb2", "space_group": "P4/nmm", "property": "optical response and colour of a metal", "method": {"name": "r²SCAN+rVV10", "program": "dft", "known_error": "In our tests on 21 metals, its reflectance near 633 nm missed the measured one by 4 percentage points in the median, but by 19 to 28 in copper, TiN and AuAl₂, and in an earlier test by 38 in VN."}, "notes": ["The spectrum is that of independent particles, without local fields or spin–orbit coupling. The free electrons' damping isn't calculated, but taken as 0.1 eV. The transitions between bands are smeared by 0.1 eV, and their lifetimes, which would smooth peaks and dips, are left out.", "A reflectance is a flat surface's at normal incidence, and the colour is that of its mirror reflection in daylight. They and ε are means over polarisations. The film is free-standing and has that mean ε, and the sunlight is AM1.5G. The sphere is far smaller than the wavelength, and a value for a range is a mean over photon energy. The dip is the lowest clear local minimum from 390 to 750 nm, and its place is only rough.", "r²SCAN+rVV10 puts the filled d bands of Ag too high, so any transitions from them begin too low, in a true metal by some tenths of an eV.", "The lowest plasmon is taken as the first energy at which ε₁ rises through zero with an ε₂ under 2, or under 5 if that zero is sharp. The strongest peak of energy loss can lie far higher. Over 8 eV ε₁ often grazes zero, so the plasmon can be many eV wide, and another zero could have counted. Its energy hasn't been tested against measurement."], "structure": {"origin_choice": 2, "cell": {"a": 4.751, "c": 10.886}, "sites": [["Ba", "2c", 0.25, 0.25, 0.2513], ["Rh", "2c", 0.25, 0.25, 0.6077], ["Ag", "2a", 0.75, 0.25, 0], ["Sb", "2b", 0.75, 0.25, 0.5], ["Sb", "2c", 0.25, 0.25, 0.8503]], "relaxed_in": "r²SCAN+rVV10", "starting_structure": "a calculated one from the Open Quantum Materials Database"}, "values": {"unscreened_plasma_energy_of_free_electrons_eV": 4.29, "least_unscreened_plasma_energy_over_polarisations_eV": 2.81, "polarisation_of_plasmon_and_onset": "across c", "lowest_plasmon_eV": 11.82, "interband_onset_eV": null, "reflectance_percent": {"450 nm": 32, "550 nm": 30, "633 nm": 42, "650 nm": 43}, "permittivity_at_633_nm": {"ε1": -1.5, "ε2": 8.1}, "dip_in_reflectance": {"wavelength_nm": 520, "reflectance_percent": 29}, "interband_ε2": {"0.5 eV": 35, "0.75 eV": 30, "1 eV": 21, "1.25 eV": 13, "1.5 eV": 11, "2 eV": 7.5, "3 eV": 8.6, "5 eV": 8.4}, "plasmonic_quality_−ε1/ε2_at_633_nm": 0.18, "colour_CIELAB": {"L*": 64, "a*": 11, "b*": 1, "C*": 11}, "sunlight_absorbed_by_an_opaque_piece_percent": 49, "daylight_through_a_10_nm_film_percent": 53, "width_of_hyperbolic_range_eV": 0.0, "absorption_of_a_small_sphere_in_water_um2_per_um3": {"400 to 700 nm": 21, "700 to 1350 nm": 11}, "mean_interband_ε2_from_800_to_2500_nm": 21}, "ground_state": {"method": "r²SCAN+rVV10", "program": "dft", "energy_above_hull_meV_per_atom": 23, "magnetic_order": "none"}, "notes_on_the_results": {"notes": ["The free electrons' plasma energy is 4.29 eV (4.9 across c and 2.8 along c). The plasmon is given for light polarised across c, where the crystal conducts best. That polarisation's ε₁ first rises through zero at 2.00 eV, but with an ε₂ of 6.6 that is too damped to count as a plasmon. The lowest zero that is sharp, or has little loss, is the plasmon at 11.82 eV.", "Up to 8 eV, the mean ε₂ of the transitions between bands has a local peak of 10 at 3.8 eV. For light polarised across c, the ε₂ of the transitions between bands is already over 1 at 0.3 eV, the lowest energy that is looked at, so no onset is given. A clear window, in which it stays under 1 just above the plasmon, is looked for only where the plasmon lies under 5 eV.", "At 633 nm, by axis, ε is −0.34 + 6.8i across c and −3.7 + 11i along c. Depending on the polarisation, it reflects 37% across c and 52% along c, a contrast of 15 points.", "Between 0.5 and 5 eV, a small sphere of it in water absorbs with its most prominent peak at 2.12 eV, where its cross-section for each volume is 25 μm² per μm³ and ε is −2.4 + 8.1i for the polarisation that absorbs most. By 5 eV that cross-section has risen further, to 50. The sphere's plasmon needs ε₁ near −3.5 and a small ε₂.", "From 5.57 eV to 7.38 eV, ε₁ is negative for one polarisation and positive for another, and that is the widest of several such stretches. But to count as hyperbolic it has to be larger in size than ε₂ in both, and no such range is 0.05 eV wide. Within that stretch it comes nearest at 6.20 eV, where ε is −1.3 + 6.0i across c and 0.49 + 5.0i along c."]}, "run_times": {"this_property": ["r²SCAN+rVV10 single point with independent-particle optics (10 atoms, 256 k-points, 128-point k-mesh for the optics, 167 bands, k·p interpolation between the k-points): 2.0 min on 4 vCPUs (AMD EPYC)."]}}